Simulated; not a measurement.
{"formula": "GaAlAs2", "space_group": "P-4m2", "property": "a dopant's or impurity's charge states, levels and formation energy", "of": {"defect": "interstitial Mg"}, "series": ["Guests between the atoms in GaAlAs2 (P-4m2)", "Mg between the atoms in different crystals"], "results": {"r²SCAN": {"method": {"name": "r²SCAN supercell at one k-point, searched from several starting structures in PBEsol, corrected for its size, and set against HSE06's band edges, with the energies of the states that are stable or nearly so from a larger supercell of 96 atoms at four k-points", "program": "VASP 6.6.1 for the supercells and the alignment of the band edges, and our DFT code for the host's permittivities, gap in HSE06 and competing phases, with our own scripts for the search, the relaxations and the size correction", "known_error": "As it's run here, against 10 measured levels of interstitials (all in Si or Ge), this method was 0.08 eV off on average, or 7% of the gap (18% at worst), where guessing mid-gap is 27% off. Any that it didn't find in the gap (2) count as at its edge. That passed our mark. The tests of the method as it's run here weren't blind: the calculation, and our rules for which values count, were refined after results on those cases had been seen, though nothing was fitted to them. Formation energies were checked only for 8 interstitial 3d metals in Si, and were 0.43 eV (16%) from measured ones on average, and mostly too low.", "formation_energies": "They are VASP's, all shifted by under 0.01 eV, which is our DFT code's difference from it on single points at a charge of +2, each with its own elements. That is because VASP's PAW files here are lighter."}, "values": {"host_band_gap_in_HSE06_eV": 1.85, "stable_charges": [2, 0], "further_charges_may_be_stable": true, "transition_levels": [{"charges": "+2/0", "above_valence_band_eV": 1.16, "below_conduction_band_eV": 0.69}], "formation_energy_with_fermi_level_at_valence_band_top_eV": {"+2": 0.15, "0": 2.47}, "formation_energy_with_fermi_level_in_mid_gap_eV": 2.0, "growth_for_these_energies": {"favours_the_defect": "most", "chemical_potentials_from_elements_at_0_K_eV": {"Mg": -0.72}, "in_equilibrium_with": ["elemental Ga", "solid GaAs from the Materials Project", "solid Mg₃As₂ from the Materials Project"]}}, "bader_charges": {"method": "Bader's partition of r²SCAN's density in our DFT code, on VASP's structures and spins, in units of e. They are usually much smaller than formal charges.", "by_the_cell's_charge": {"+2": {"guest": 1.64, "nearest_neighbours": [{"element": "Ga", "count": 4, "mean_charge": 0.73, "in_the_perfect_crystal": 0.79}, {"element": "Al", "count": 2, "mean_charge": 2.08, "in_the_perfect_crystal": 2.11}, {"element": "As", "count": 4, "mean_charge": -1.57, "in_the_perfect_crystal": -1.45}]}, "0": {"guest": 1.59, "nearest_neighbours": [{"element": "Ga", "count": 1, "mean_charge": 0.14, "in_the_perfect_crystal": 0.79}, {"element": "As", "count": 4, "mean_charge": -1.71, "in_the_perfect_crystal": -1.45}]}}}, "second_code": {"method": "Our DFT code repeated the stable states in r²SCAN as single points on VASP's structures and spins, with its own PAW files and its own energies of the elements. It then searched each for a lower electronic state, with the spin free and the atoms held. The structures, the band edges, any change in a larger supercell and any hydrogen-like estimate are taken from the first calculation, so those aren't checked.", "levels_above_valence_band": {"(+2/0)": {"VASP_eV": 1.16, "difference_as_percent_of_the_gap": 0.8}}, "formation_energy_from_the_elements_in_mid_gap": {"VASP_eV": 1.28, "dft_eV": 1.28, "difference_as_percent": -0.1}, "search_by_charge": {"+2": "It found no state more than 0.05 eV lower.", "0": "It found no state more than 0.05 eV lower."}}}, "HSE06": {"method": {"name": "HSE06 supercell at one k-point, with the atoms relaxed from where r²SCAN left them after a search in PBEsol, and corrected for its size, with r²SCAN's changes of energy in a larger supercell of 96 atoms at four k-points", "program": "Our DFT code, after the semilocal runs in VASP 6.6.1, with our own scripts for the search, the relaxations and the size correction", "known_error": "As it's run here, against 9 measured levels of interstitials (all in Si or Ge), this method was 0.13 eV off on average, or 12% of the gap (28% at worst), where guessing mid-gap is 26% off. Any that it didn't find in the gap (2) count as at its edge. That missed our pass mark, since it lacked over a fifth of the levels. It gave no value for 1 more. The tests of the method as it's run here weren't blind: the calculation, and our rules for which values count, were refined after results on those cases had been seen, though nothing was fitted to them."}, "values": {"host_band_gap_eV": 1.85, "stable_charges": [2, 0], "further_charges_may_be_stable": true, "transition_levels": [{"charges": "+2/0", "above_valence_band_eV": 1.19, "below_conduction_band_eV": 0.66}]}}, "DD-RSH-CAM": {"method": {"name": "DD-RSH-CAM supercell at one k-point, with the atoms relaxed from where r²SCAN left them after a search in PBEsol, and corrected for its size, with r²SCAN's changes of energy in a larger supercell of 96 atoms at four k-points", "program": "Our DFT code, after the semilocal runs in VASP 6.6.1, with our own scripts for the search, the relaxations and the size correction", "known_error": "As it's run here, against 9 measured levels of interstitials (all in Si or Ge), this method was 0.23 eV off on average, or 20% of the gap (54% at worst), and mostly too high, where guessing mid-gap is 26% off. Any that it didn't find in the gap (2) count as at its edge. That missed our pass mark, since it lacked over a fifth of the levels. It gave no value for 1 more. The tests of the method as it's run here weren't blind: the calculation, and our rules for which values count, were refined after results on those cases had been seen, though nothing was fitted to them."}, "values": {"host_band_gap_eV": 2.01, "stable_charges": [2, 0], "further_charges_may_be_stable": true, "transition_levels": [{"charges": "+2/0", "above_valence_band_eV": 1.27, "below_conduction_band_eV": 0.75}]}}}, "formation_energy_from_the_elements_in_mid_gap": {"about": "The guest comes from its element at 0 K, and any atom that it replaces returns to its own, so no compound limits their chemical potentials. The Fermi level is in the middle of HSE06's gap, and each method has its own lowest charge there. The elements have r²SCAN's structures and magnetic orders in each method, but for weak moments and moves worth under 0.05 eV, and any change that r²SCAN found in a larger supercell is added in each. Unless it's noted otherwise, the r²SCAN and rev-vdW-DF2 values are VASP's, shifted by our DFT code's difference from it on single points in r²SCAN. The HSE06 value comes from the same code and supercells as its levels, with no dispersion forces. The rev-vdW-DF2 value comes from single points in VASP on r²SCAN's structures and spins, at each charge within 0.5 eV of the lowest in r²SCAN. HSE06's and rev-vdW-DF2's formation energies haven't been checked against measurements.", "r²SCAN": {"program": "VASP, shifted towards our DFT code", "charge": 2, "energy_eV": 1.28}, "HSE06": {"program": "our DFT code", "charge": 2, "energy_eV": 1.32, "by_charge_with_fermi_level_at_valence_band_top_eV": {"+2": -0.52, "0": 1.85}}, "rev-vdW-DF2": {"program": "VASP, shifted towards our DFT code", "charge": 2, "energy_eV": 1.35}, "agreement": {"on_the_sign": "they agree", "spread_eV": 0.07, "spread_as_percent_of_the_mean_size": 5}}, "explaining_quantities": {"about": "These are for the first supercell, and the charges that came out stable, except those whose energy is only an estimate. Each functional relaxes from the last one's structure, and stops once it's predicted to gain under 8 meV more (16 in r²SCAN, after its first step), so distances may be a few hundredths of an Å off its own minimum, or still the last one's. One k-point can split bonds that should be equal, by as much as 6% for a soft centre in a narrow gap, and so a splitting of that size doesn't show a real distortion. A guest's move off its site may be false too. Orbitals are Kohn–Sham ones at the supercell's one k-point, which misses the band edges, and count from that functional's own valence-band top with no correction for the cell's charge, so they aren't transition levels. The nearest atoms needn't all be bonded.", "host_band_edges_on_r²SCAN's_structure_with_the_mean_potentials_aligned": {"r²SCAN": {"valence_band_top_eV": 0.0, "conduction_band_bottom_eV": 1.45}, "HSE06": {"valence_band_top_eV": -0.2, "conduction_band_bottom_eV": 1.65}}, "host_static_permittivity_in_r²SCAN_principal_values": [11.8, 11.8, 11.8], "r²SCAN": {"moments_and_shares": "within VASP's atomic spheres", "by_charge": {"+2": {"no_atom_moved_in_this_functional": true, "nearest_atoms_Å": {"As": [2.53, 2.53, 2.53, 2.54], "Ga": [2.94, 2.95, 2.95, 2.95], "Al": [2.96, 2.97]}, "largest_move_of_a_host_atom_Å": 0.13, "the_cell's_moment_μB": 0, "highest_filled_orbital": {"eV": -0.26, "percent_on_the_guest": 0}, "lowest_empty_orbital": {"eV": 1.9, "percent_on_the_guest": 4}}, "0": {"nearest_atoms_Å": {"As": [2.45, 2.66, 2.67, 2.69], "Ga": [2.61]}, "largest_move_of_a_host_atom_Å": 2.29, "the_cell's_moment_μB": 0, "highest_filled_orbital": {"eV": 0.21, "percent_on_the_guest": 1}, "lowest_empty_orbital": {"eV": 1.99, "percent_on_the_guest": 1}}}}, "HSE06": {"moments_and_shares": "Hirshfeld's and Voronoi's, in our DFT code", "by_charge": {"+2": {"nearest_atoms_Å": {"As": [2.52, 2.52, 2.52, 2.53], "Ga": [2.95, 2.95, 2.96, 2.96], "Al": [2.96, 2.97]}, "largest_move_of_a_host_atom_Å": 0.13, "the_cell's_moment_μB": 0, "highest_filled_orbital": {"eV": -0.3, "percent_on_the_guest": 0}, "lowest_empty_orbital": {"eV": 2.25, "percent_on_the_guest": 5}}, "0": {"nearest_atoms_Å": {"As": [2.46, 2.66, 2.67, 2.7], "Ga": [2.62]}, "largest_move_of_a_host_atom_Å": 2.29, "the_cell's_moment_μB": 0, "highest_filled_orbital": {"eV": 0.29, "percent_on_the_guest": 3}, "lowest_empty_orbital": {"eV": 2.35, "percent_on_the_guest": 2}}}}, "DD-RSH-CAM": {"moments_and_shares": "Hirshfeld's and Voronoi's, in our DFT code", "by_charge": {"+2": {"nearest_atoms_Å": {"As": [2.52, 2.52, 2.52, 2.52], "Ga": [2.95, 2.95, 2.96, 2.96], "Al": [2.96, 2.96]}, "largest_move_of_a_host_atom_Å": 0.13, "the_cell's_moment_μB": 0, "highest_filled_orbital": {"eV": -0.3, "percent_on_the_guest": 0}, "lowest_empty_orbital": {"eV": 2.31, "percent_on_the_guest": 6}}, "0": {"nearest_atoms_Å": {"As": [2.45, 2.66, 2.67, 2.69], "Ga": [2.63]}, "largest_move_of_a_host_atom_Å": 2.29, "the_cell's_moment_μB": 0, "highest_filled_orbital": {"eV": 0.36, "percent_on_the_guest": 3}, "lowest_empty_orbital": {"eV": 2.42, "percent_on_the_guest": 2}}}}}, "structure": {"host": {"relaxed_in": "r²SCAN", "relaxed_by": "our DFT code", "cell": {"a": 4.014, "c": 5.669}, "sites": [["Ga", "1a", 0, 0, 0], ["Al", "1c", 0.5, 0.5, 0.5], ["As", "2g", 0, 0.5, 0.2507]], "starting_structure": "an ordered model of a disordered alloy, made by putting other elements into a structure from the Materials Project or the Crystallography Open Database and relaxing it with the learned potential PET-OMat"}, "defect_in_r²SCAN": {"supercell_vectors_Å": [[-4.014, -8.028, -5.669], [4.014, -8.028, 5.669], [-8.028, 4.014, 5.669]], "the_16_nearest_atoms_from_the_guest_by_charge_Å": {"+2": [["As", 0.0, -2.05, -1.48], ["As", -0.01, 2.06, -1.48], ["As", 2.06, 0.0, 1.48], ["As", -2.06, 0.0, 1.47], ["Ga", 2.08, 2.08, -0.01], ["Ga", -2.09, -2.08, -0.01], ["Ga", 2.09, -2.09, 0.0], ["Ga", -2.09, 2.08, 0.0], ["Al", 0.0, 0.0, 2.96], ["Al", -0.01, 0.0, -2.97], ["As", 1.98, 4.04, 1.42], ["As", 0.0, -2.03, 4.27], ["As", -2.01, -4.04, 1.44], ["As", 1.99, -4.05, 1.42], ["As", 2.03, -0.01, -4.28], ["As", 4.05, -2.0, -1.43]], "0": [["As", -1.99, 0.02, -1.43], ["Ga", 2.17, 0.02, 1.46], ["As", 0.28, 2.08, 1.63], ["As", 0.27, -2.06, 1.66], ["As", 2.37, 0.04, -1.28], ["Ga", -3.82, 0.03, 0.16], ["Al", -1.81, -1.98, -2.72], ["Al", -1.81, 2.03, -2.72], ["Ga", 0.28, -3.98, 0.18], ["Al", -1.72, 2.02, 3.01], ["Al", 2.29, -1.98, -2.65], ["Al", -1.73, -2.0, 3.04], ["Ga", 0.24, 4.02, 0.17], ["Al", 2.27, 2.04, -2.66], ["Al", 2.28, -2.08, 3.1], ["Al", 2.27, 2.12, 3.1]]}}}, "notes": {"on all the methods": ["Charges from +2 to 0 were calculated, in a supercell of 48 atoms whose images lie 10.6 Å apart. There, at one mean-value k-point, away from Γ, VASP relaxed 55 defect structures with PBEsol, and then, with r²SCAN, the best at each charge that the defect held. A relaxation stops, often at its first step in the second functional, once it is predicted to gain under 4 meV more in the first or 8 meV in the second (16 after its first step), and that gain is counted. One that runs out of steps may have up to 50 meV left. The size correction (after Kumagai and Oba) uses a static permittivity of 11.8. Of the structures in PBEsol, 36 began from random places, at charges of +2, +1 and 0, and three of these came to no usable end. Where PBEsol left other forms near the best there, the lowest few were relaxed in r²SCAN too. Last, three in PBEsol began from the best structure of a nearby charge. That stage, with its finds carried to nearby charges, lowered the first supercell's own state by 1.14 eV at 0.", "No run was made at a negative charge, since the search stops where PBEsol shows no level of the defect's own for more electrons, so such a state isn't ruled out.", "Only its likeliest places and some random ones were calculated, so a lower one may have been missed.", "A guest that takes a host atom's site, and leaves that atom between the others, can count as this defect too, but the search often misses such forms. The values aren't compared with those of the two as separate defects, which may cost less.", "At a charge of 0 it has in effect taken one Ga's site in the first supercell, so the atom without a site is the host's.", "Only the nearest neighbours are listed, so longer bonds may be left out.", "Every value leaves out spin–orbit coupling, which in r²SCAN narrows the host's gap by 0.10 eV (7%).", "The host was relaxed with its symmetry kept. On a coarser k-mesh that both codes took, VASP's gap with the supercell's PAW files differs from our DFT code's in HSE06 by −0.003 eV (−0.2%), and in DD-RSH-CAM by −0.003 eV (−0.2%).", "DD-RSH-CAM's share of exact exchange comes from the electronic permittivity in r²SCAN, and wasn't made self-consistent. Fitted to the screening in the random-phase approximation on r²SCAN's bands, its inverse range is 1.20 Å⁻¹.", "The search can still miss a lower structure. In 91 settled defects of a random sample, twelve further random starting structures at each charge that they held lowered the least energy at some Fermi level by over 0.1 eV in 11, in r²SCAN's first supercell. The median of those falls was 0.4 eV (17% of the gap), and the largest 1.9 eV. Counting unstable charges too, 27 of 424 states fell by over 0.1 eV. This record's values include no such further random structures.", "To scale any error here, 0.1 eV is 5.4% of this crystal's gap in HSE06. The tests and other runs of ours that the methods' notes cite mostly used earlier builds of the programs."], "on r²SCAN": ["Aligned by the mean electrostatic potential, HSE06's valence-band top lies 0.20 eV below r²SCAN's, and its conduction-band bottom 0.19 eV above r²SCAN's, whose gap is 1.45 eV with the supercell's settings. Unless it is said below, a deep level stays put while those edges move, so its depth changes by that edge's shift.", "With r²SCAN, VASP also relaxed the states that are stable or nearly so in a larger supercell, of 96 atoms whose images lie 13.9 Å apart, and corrected them likewise. That changed their energies by −0.03 eV at +2, −0.14 eV at +1 and +0.03 eV at 0. In that cell they and the perfect crystal were last relaxed with four k-points in place of one, which by itself changed their energies by up to 0.02 eV, except that a state with a trapped or a widely spread carrier kept one, and takes that change from a state without it. The results include those changes, while the structures are the first cell's. Any other charge takes the change of the nearest one that was repeated. Counting from the valence-band top, the first cell alone gave (+2/0) at 1.12 eV.", "The level (+2/0) takes more than one electron at once (negative U), and there the charge +1 lies 0.62 eV higher by a hydrogen-like estimate.", "At a charge of +2, it has 4 As at 2.53 Å, 4 Ga at 2.95 Å and 2 Al at 2.96 Å. At a charge of 0, it has 4 As at 2.45 to 2.69 Å and 1 Ga at 2.61 Å, and one Ga atom has moved 2.3 Å away from it.", "These energies put the crystal 4 meV per atom above its competing phases of other formulas, which is within the functional's error, so it is taken as level with them, which narrows the chemical potentials' range or fixes them. From its element at 0 K, whatever else that would form, it costs 0.72 eV less.", "The chemical potentials rest on energies at 0 K in r²SCAN, by our DFT code, of the elements, the host and any competing phases, each relaxed within its symmetry and searched for lower magnetic states in small cells. Those phases were picked from lists of known and predicted crystals by earlier calculations and learned potentials' estimates, so one may have been missed. Unmeasured cells that seem to be only the host with a little of the guest weren't counted."], "on HSE06": ["Our DFT code then relaxed the perfect cell and three of the defect's structures in HSE06, on the same lattice. The perfect cell's atoms hardly moved. The valence-band top and the gap of 1.85 eV are HSE06's by our DFT code for the crystal's own cell, whose atoms were relaxed likewise, but on a k-mesh and with its symmetry kept. That hardly changed the gap.", "At each structure's end our DFT code searched for a lower electronic state, with the net spin free. The atoms were held in that search, so it can miss a state that is lower only once they have moved. For the states that count it found none more than 0.03 eV lower.", "With r²SCAN, VASP also relaxed the states that are stable or nearly so in a larger supercell, of 96 atoms whose images lie 13.9 Å apart, and corrected them likewise. That changed their energies by −0.03 eV at +2, −0.14 eV at +1 and +0.03 eV at 0. In that cell they and the perfect crystal were last relaxed with four k-points in place of one, which by itself changed their energies by up to 0.02 eV, except that a state with a trapped or a widely spread carrier kept one, and takes that change from a state without it. HSE06 wasn't run in that cell, and its energies at those charges are given the same changes. Any other charge takes the change of the nearest one that was repeated.", "As the Fermi level rises through the gap, the defect's charge goes from +2 to 0. (+2/0) lies 1.19 eV above the valence-band top and 0.66 eV below the conduction-band bottom. It takes more than one electron at once (negative U), and there the charge +1 lies 0.42 eV higher. No negative state was found to be stable in the gap.", "Counting from the valence-band top, the study from r²SCAN's energies, in the same gap, has (+2/0) at 1.16 eV.", "At a charge of +2, it has 4 As at 2.52 Å, 4 Ga at 2.95 Å and 2 Al at 2.97 Å. At a charge of 0, it has 4 As at 2.46 to 2.70 Å and 1 Ga at 2.62 Å, and one Ga atom has moved 2.3 Å away from it.", "The defect's own relaxation in HSE06 gained 0.00 eV at +2, 0.00 eV at +1 and 0.01 eV at 0.", "The following capture's numbers are only for information, and aren't settled, since one of its two states isn't counted as stable. At a charge of +1 the defect can capture an electron from the conduction-band bottom, which frees 1.08 eV. Of that relaxation, 0.03 eV is the correction for the cell's size, mostly for the ions' polarisation beyond it. The motion and its forces are only those within the cell. An atom moves by 1.5 Å or more, even to the nearest copy of the final structure. Any error in HSE06's gap passes into these energies. So this capture's relaxation probably includes a step from one well to another, which one pair of parabolas doesn't describe, and no phonon energy, Huang–Rhys factor, barrier or width is given. This capture is at the level (+1/0), 0.77 eV above the valence-band top and 1.08 eV below the conduction-band bottom. That isn't among the levels above, since the state at a charge of +1 misses being stable by 0.42 eV where it comes nearest. In that state, with one unpaired electron and 36% of the atoms' spin on one Mg, one Ga, one As and two Al, it has 2 Ga at 2.68 Å, 2 Al at 2.73 Å and 6 As at 2.73 to 2.91 Å. The guest has a host atom's site at a charge of 0 but not at +1, so the zero-phonon line and any relaxation energy include that rearrangement, which a capture may not bring about."], "on DD-RSH-CAM": ["Our DFT code then relaxed the perfect cell and three of the defect's structures in DD-RSH-CAM, on the same lattice. The perfect cell's atoms moved by up to 0.01 Å, which gained 0.01 eV, and the defect's structures were given the same moves beforehand. The valence-band top and the gap of 2.01 eV are DD-RSH-CAM's by our DFT code for the crystal's own cell, whose atoms were relaxed likewise, but on a k-mesh and with its symmetry kept. That narrowed the gap by 0.01 eV. DD-RSH-CAM's share of exact exchange falls from 100% at short range to 10% at long range, which is the inverse of the crystal's electronic permittivity, and is half way between at 0.4 Å.", "At each structure's end our DFT code searched for a lower electronic state, with the net spin free. The atoms were held in that search, so it can miss a state that is lower only once they have moved. For the states that count it found none more than 0.03 eV lower.", "With r²SCAN, VASP also relaxed the states that are stable or nearly so in a larger supercell, of 96 atoms whose images lie 13.9 Å apart, and corrected them likewise. That changed their energies by −0.03 eV at +2, −0.14 eV at +1 and +0.03 eV at 0. In that cell they and the perfect crystal were last relaxed with four k-points in place of one, which by itself changed their energies by up to 0.02 eV, except that a state with a trapped or a widely spread carrier kept one, and takes that change from a state without it. DD-RSH-CAM wasn't run in that cell, and its energies at those charges are given the same changes. Any other charge takes the change of the nearest one that was repeated.", "As the Fermi level rises through the gap, the defect's charge goes from +2 to 0. (+2/0) lies 1.27 eV above the valence-band top and 0.75 eV below the conduction-band bottom. It takes more than one electron at once (negative U), and there the charge +1 lies 0.33 eV higher. No negative state was found to be stable in the gap.", "Counting from the valence-band top, the study from r²SCAN's energies, in HSE06's gap of 1.8 eV, has (+2/0) at 1.16 eV. That puts (+2/0) 0.69 eV below HSE06's conduction-band bottom.", "At a charge of +2, it has 4 As at 2.52 Å, 4 Ga at 2.96 Å and 2 Al at 2.96 Å. At a charge of 0, it has 4 As at 2.45 to 2.69 Å and 1 Ga at 2.63 Å, and one Ga atom has moved 2.3 Å away from it.", "The defect's own relaxation in DD-RSH-CAM gained 0.01 eV at +2, 0.01 eV at +1 and 0.01 eV at 0.", "The following capture's numbers are only for information, and aren't settled, since one of its two states isn't counted as stable. At a charge of +1 the defect can capture an electron from the conduction-band bottom, which frees 1.08 eV. Of that relaxation, 0.03 eV is the correction for the cell's size, mostly for the ions' polarisation beyond it. The motion and its forces are only those within the cell. An atom moves by 1.5 Å or more, even to the nearest copy of the final structure. Any error in DD-RSH-CAM's gap passes into these energies. So this capture's relaxation probably includes a step from one well to another, which one pair of parabolas doesn't describe, and no phonon energy, Huang–Rhys factor, barrier or width is given. This capture is at the level (+1/0), 0.94 eV above the valence-band top and 1.08 eV below the conduction-band bottom. That isn't among the levels above, since the state at a charge of +1 misses being stable by 0.33 eV where it comes nearest. In that state, with one unpaired electron and 34% of the atoms' spin on one Mg, one Ga, one As and two Al, it has 2 Ga at 2.68 Å, 2 Al at 2.72 Å and 6 As at 2.74 to 2.90 Å. The guest has a host atom's site at a charge of 0 but not at +1, so the zero-phonon line and any relaxation energy include that rearrangement, which a capture may not bring about."]}, "run_times": ["HSE06 single point, with a search for lower states, in our DFT code, 2 runs (48 to 49 atoms): 67 to 100 s each on 8 vCPUs (AMD EPYC).", "HSE06 relaxation, with a search for lower states, in our DFT code, 5 runs (48 to 49 atoms): 65 to 675 s each on 8 vCPUs (AMD EPYC, Intel Xeon).", "HSE06 band edges of the host in our DFT code (4 atoms): 5 s on 16 vCPUs (AMD EPYC).", "HSE06 relaxation of the host's own cell in our DFT code (4 atoms): 9 s on 8 vCPUs (AMD EPYC).", "HSE06 band edges of the host in our DFT code (4 atoms): 15 s on 8 vCPUs (Intel Xeon).", "DD-RSH-CAM single point, with a search for lower states, in our DFT code, 2 runs (48 to 49 atoms): 183 to 480 s each on 8 vCPUs (AMD EPYC, Intel Xeon).", "DD-RSH-CAM relaxation, with a search for lower states, in our DFT code, 5 runs (48 to 49 atoms): 120 to 741 s each on 8 vCPUs (AMD EPYC, Intel Xeon).", "DD-RSH-CAM band edges of the host in our DFT code (4 atoms): 6 s on 16 vCPUs (AMD EPYC).", "DD-RSH-CAM relaxation of the host's own cell in our DFT code (4 atoms): 11 s on 8 vCPUs (AMD EPYC).", "DD-RSH-CAM band edges of the host in our DFT code (4 atoms): 22 s on 8 vCPUs (Intel Xeon).", "HSE06 single point of a reference in our DFT code (2 atoms): 17 s on 8 vCPUs (AMD EPYC).", "r²SCAN single point, with a search for lower states, in our DFT code, 3 runs (48 to 49 atoms): 27 to 56 s each on 8 vCPUs (AMD EPYC).", "r²SCAN single point of a reference in our DFT code (2 atoms): 4 s on 8 vCPUs (AMD EPYC)."]}